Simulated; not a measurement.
{"formula": "Mg2Rh2PdZn5", "space_group": "P4/mbm", "property": "relaxed structure and formation energy", "method": {"name": "r²SCAN", "program": "dft", "known_error": "On alloys and other crystals with few anions or none in our tests, it missed measured formation enthalpies by 0.05 eV per atom and volumes by 1.5% on average. Its competing phases and elements may have used any of our builds. Put on one zero, their energies agreed within 0.13 meV per atom in nine of ten, but about one magnetic run in fifty ended in another state."}, "notes": ["A learned potential took the relaxation's first steps, and DFT finished it. No distortion of lower symmetry was looked for, except any that an order of spins or orbitals brings, so the crystal may be unstable against one.", "The hull is built from a list of measured and predicted phases of these elements, in the same method. Most of those were relaxed by a learned potential and then loosely by DFT, which in a few left the potential's cell as it was.", "In our tests the cohesive energies of 22 transition metals missed by 0.4 eV per atom on average, and a compound carries its elements' errors in proportion.", "The states at the Fermi level are averaged over about 0.1 eV.", "A label such as Zn1 counts that element's sites, in the structure's order.", "Our list of phases has no other structure of this formula, so none was compared."], "values": {"formation_energy_eV_per_atom": -0.398, "energy_above_hull_meV_per_atom": 75, "cohesive_energy_eV_per_atom": 2.97, "band_gap_eV": 0.0, "states_at_fermi_level_per_eV_per_atom": 0.38, "unenhanced_sommerfeld_coefficient_mJ_per_K2_per_mol_of_atoms": 0.89, "density_g_per_cm3": 7.4, "volume_Å3_per_atom": 15.42, "magnetic_order": "none", "dimensions_of_bonding": 3, "is_polar": false, "nearest_neighbours_Å": {"Rh–Zn": 2.5, "Mg–Rh": 2.57, "Pd–Zn": 2.7}, "neighbours": {"Mg": "3 Rh (1 at 2.57 and 2 at 2.66 Å), 10 Zn (2 at 2.90, 4 at 3.02 and 4 at 3.13 Å) and 2 Pd at 3.30 Å", "Rh": "6 Zn (2 at 2.50 and 4 at 2.55 Å) and 3 Mg (1 at 2.57 and 2 at 2.66 Å)", "Pd": "8 Zn at 2.70 Å and 4 Mg at 3.30 Å", "Zn1": "4 Rh at 2.50 Å, 4 Zn at 2.77 Å and 4 Mg at 2.90 Å", "Zn2": "2 Rh at 2.55 Å, 4 Zn (2 at 2.64, 1 at 2.77 and 1 at 2.92 Å), 2 Pd at 2.70 Å and 4 Mg (2 at 3.02 and 2 at 3.13 Å)"}, "shortest_distances_of_other_pairs_Å": {"Rh–Rh": 3.14, "Rh–Pd": 3.52, "Mg–Mg": 3.89, "Pd–Pd": 3.89}, "lowest_mixture_of_other_formulas": [{"formula": "Rh2Zn5", "space_group": "Pbam", "share_of_atoms": 0.509, "formation_energy_eV_per_atom": -0.411, "structure_is_by_analogy": true}, {"formula": "Mg2RhZn3", "space_group": "R-3m", "share_of_atoms": 0.273, "formation_energy_eV_per_atom": -0.399, "structure_is_from": "Alexandria"}, {"formula": "MgPd", "space_group": "Pm-3m", "share_of_atoms": 0.109, "formation_energy_eV_per_atom": -0.717, "structure_is_from": "the Materials Project"}, {"formula": "Mg6RhPd5", "space_group": "Cmmm", "share_of_atoms": 0.109, "formation_energy_eV_per_atom": -0.698, "structure_is_from": "Alexandria"}], "energy_above_that_mixture_meV_per_atom": 75}, "structure": {"cell": {"a": 8.903, "c": 3.892}, "sites": [["Mg", "4g", 0.1709, 0.6709, 0], ["Rh", "4g", 0.3752, 0.8752, 0], ["Pd", "2a", 0, 0, 0], ["Zn", "2c", 0, 0.5, 0.5], ["Zn", "8j", 0.0707, 0.1976, 0.5]], "relaxed_in": "r²SCAN", "before_relaxation": {"source": "a calculated one from the Alexandria database", "space_group": "P4/mbm", "cell": {"a": 9.005, "c": 3.939}, "sites": [["Mg", "4g", 0.1711, 0.6711, 0], ["Rh", "4g", 0.3755, 0.8755, 0], ["Pd", "2a", 0, 0, 0], ["Zn", "2c", 0, 0.5, 0.5], ["Zn", "8j", 0.0707, 0.1973, 0.5]]}}, "notes_on_the_results": {"notes": ["The formation energy is relative to hcp Mg, fcc Rh, fcc Pd (ferromagnetic in r²SCAN, unlike the real metal; the moments lower that metal by about 10 meV per Pd atom) and hcp Zn.", "No lower state came from starting with parallel or opposed spins."]}, "run_times": {"relaxation_and_ground_state": ["The learned potential PET-MAD, first guess at the structure, which DFT may not use (20 atoms): 15 s on 4 vCPUs (AMD EPYC).", "r²SCAN single point, 5 runs (20 atoms): from 27 s (108 k-points, light settings) to 52 s (108 k-points, spin-polarised, light settings) on 4 vCPUs (Intel Xeon), summing to 3.5 min.", "r²SCAN single point, 6 runs: from 19 s (20 atoms, 288 k-points) to 67 s (40 atoms, 54 k-points, spin-polarised, light settings) on 16 vCPUs (Intel Xeon), summing to 3.7 min.", "r²SCAN relaxation (20 atoms, 126 k-points, 5 steps): 17 s on 16 vCPUs (Intel Xeon).", "r²SCAN single point with band energies (20 atoms, 160 k-points, bands at 103 k-points): 34 s on 16 vCPUs (Intel Xeon).", "Together these used 88 vCPU-minutes."]}}